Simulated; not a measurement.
{"formula": "NaPrTiO4", "space_group": "P4/nmm", "property": "orbital make-up of the electronic states", "method": {"name": "r²SCAN, with Löwdin's projections of the states", "program": "our DFT code", "known_error": "In our tests on 61 crystals, our DFT code and VASP agreed within 0.05 eV on a centre and 1 point on a share nine times in ten, but another choice of orbitals often changes a share by 10 to 60% of itself, and typically moves a centre by 0.1 eV, or by 0.3 for an early metal's d and 0.7 for a metal's p."}, "notes": ["Our DFT code projects the states on free atoms' orbitals, made orthogonal by Löwdin's method, and our own script averages over energy, so counts and shares are approximate.", "A shell's centre is the mean energy of the middle 80% of its filled states, over all its element's atoms, and its marks are the means around their 10% and 90% points. Its count includes its share of the bonds, so a formally empty shell has one too.", "What a shell has below the lowest energy that is counted, as in the 2s bands of N, O and F, is left out, so its count can be short.", "Energies are from the valence-band top, and states are counted down to −12 eV. A shell may have gaps between its marks, so its centre is a mean and needn't be a level. Weight in a distant band can pull a mark far out, and the centre too.", "The shares of the highest filled and the lowest empty state are means over any states that are degenerate with them. Those within 0.3 eV can differ, since a flatter band nearby can outweigh that state.", "The rest of the states lies in shells that aren't named, such as most elements' outer s, or in no orbital, as between the atoms. Most metals' empty p shells aren't projected on, so their neighbours' counts and shares take in part of that weight.", "The d shell of Pr is wide enough to take in part of the neighbours' states, so its weight in the filled states can be too high.", "The remaining notes are on the crystal's structure and ground state.", "Pr is calculated as trivalent, with its 4f electrons held in the core, so their moment and levels are left out. Its PAW file is pslibrary's, regenerated with an added f projector that was set by agreement with VASP.", "Pr's filled 4f level can really lie above the anions' bands, and narrow the gap greatly.", "The gap in r²SCAN is usually too narrow, unless a real 4f level lies inside it."], "structure": {"origin_choice": 2, "cell": {"a": 3.734, "c": 13.087}, "sites": [["Na", "2c", 0.25, 0.25, 0.0826], ["Pr", "2c", 0.25, 0.25, 0.3903], ["Ti", "2c", 0.25, 0.25, 0.7749], ["O", "2c", 0.25, 0.25, 0.5715], ["O", "2c", 0.25, 0.25, 0.9081], ["O", "4f", 0.75, 0.25, 0.262]], "relaxed_in": "r²SCAN", "starting_structure": "a calculated one from the Materials Project"}, "values": {"filled_shells": {"Pr 5d": {"electrons_per_atom": 1.2, "centre_eV": -2.1, "lower_mark_eV": -3.8, "upper_mark_eV": -0.7}, "Ti 3d": {"electrons_per_atom": 2.0, "centre_eV": -3.06, "lower_mark_eV": -4.1, "upper_mark_eV": -1.5}, "O 2p": {"electrons_per_atom": 4.9, "centre_eV": -1.91, "lower_mark_eV": -3.8, "upper_mark_eV": -0.5}}, "shares_within_0.3_eV_of_the_valence_band_top_percent": {"O 2p": 94, "Pr 5d": 2, "Ti 3d": 1, "the rest": 3}, "shares_within_0.3_eV_of_the_conduction_band_bottom_percent": {"Ti 3d": 95, "O 2p": 3, "Pr 5d": 2}, "shares_of_the_highest_filled_state_percent": {"O 2p": 96, "Pr 5d": 3}, "shares_of_the_lowest_empty_state_percent": {"Ti 3d": 98, "Pr 5d": 2}}, "ground_state": {"method": "r²SCAN", "program": "our DFT code", "energy_above_hull_meV_per_atom": 0, "magnetic_order_without_4f_moments": "none"}, "run_times": {"this_property": ["Our DFT code, r²SCAN single point with density of states (14 atoms, 147 k-points, 1,125-point k-mesh for the density of states): 14 s on 16 vCPUs (AMD EPYC)."]}}